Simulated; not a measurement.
{"formula": "CsOsOBr4", "space_group": "C2/m", "property": "a calculation that gave no result", "of": {"calculation": "magnetocrystalline anisotropy", "settings": {"functional": "r2SCAN", "self-consistent": false}}, "method": {"name": "magnetocrystalline anisotropy, for the crystal as relaxed in r²SCAN+rVV10", "program": "dft"}, "notes": ["The remaining notes are on the crystal's structure and ground state.", "Without a U, the gap in r²SCAN+rVV10 of a compound with moments on an open d shell can be several times too narrow.", "r²SCAN+rVV10 can choose the wrong magnetic order, or give one to a crystal that really has none."], "caution": "The crystal's structure or ground state is in some doubt; see the notes after the results.", "structure": {"cell": {"a": 12.886, "b": 3.769, "c": 8.432, "beta": 110.66}, "sites": [["Cs", "2a", 0, 0, 0], ["Os", "2d", 0, 0.5, 0.5], ["O", "2c", 0, 0, 0.5], ["Br", "4i", 0.346, 0, 0.2145], ["Br", "4i", 0.3593, 0, 0.6379]], "relaxed_in": "r²SCAN+rVV10", "starting_structure": "a calculated one from the Open Quantum Materials Database"}, "ground_state": {"method": "r²SCAN+rVV10", "program": "dft", "energy_above_hull_meV_per_atom": 53, "magnetic_order": "antiferromagnetic"}, "notes_on_the_results": {"notes": ["The anisotropy is not settled, since second variation couldn't be solved, and self-consistent runs alone aren't made for an order of so low a symmetry. The finest k-mesh has 120 points, with a smearing of 0.1 eV.", "The remaining notes are on the crystal's structure and ground state.", "The crystal's strongest bonds, judged by their lengths, formed layers before its relaxation, and now form a three-dimensional network.", "The ground state leaves out spin–orbit coupling, which is strong on Os, and can change or remove the moments, and with them the order and any gap.", "A further run with spin–orbit coupling ended with markedly other moments than the ground state's, which may or may not be the coupling's doing."]}, "run_times": {"this_calculation": ["r²SCAN single point with force-theorem magnetic anisotropy, stopped by an error (14 atoms, 48 k-points, spin-polarised): 99 s on 16 vCPUs (Intel Xeon).", "r²SCAN single point, 3 runs (14 atoms, spin-polarised): from 25 s (48 k-points) to 10 min (120 k-points) on 16 vCPUs (Intel Xeon), summing to 12 min.", "pymatgen, Ewald sums of magnetic dipoles: 1 s on 4 vCPUs (AMD EPYC).", "Together these used 3.6 vCPU-hours."]}}